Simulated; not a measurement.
{"formula": "La3Ti2N6", "space_group": "I4/mmm", "property": "optical response and colour of a metal", "method": {"name": "r²SCAN", "program": "dft", "known_error": "In our tests on 21 metals, its reflectance near 633 nm missed the measured one by 4 percentage points in the median, but by 19 to 28 in copper, TiN and AuAl₂, and in an earlier test by 38 in VN."}, "notes": ["The spectrum is that of independent particles, without local fields or spin–orbit coupling. The free electrons' damping isn't calculated, but taken as 0.1 eV. The transitions between bands are smeared by 0.1 eV, and their lifetimes, which would smooth peaks and dips, are left out.", "A reflectance is a flat surface's at normal incidence, and the colour is that of its mirror reflection in daylight. They and ε are means over polarisations. The film is free-standing and has that mean ε, and the sunlight is AM1.5G. The sphere is far smaller than the wavelength, and a value for a range is a mean over photon energy. The dip is the lowest clear local minimum from 390 to 750 nm, and its place is only rough.", "r²SCAN misplaces the f levels of La, so the transitions from or to them are unreliable.", "The lowest plasmon is taken as the first energy at which ε₁ rises through zero with an ε₂ under 2, or under 5 if that zero is sharp. The strongest peak of energy loss can lie far higher."], "structure": {"cell": {"a": 3.956, "c": 20.449}, "sites": [["La", "2a", 0, 0, 0], ["La", "4e", 0, 0, 0.1822], ["Ti", "4e", 0, 0, 0.3963], ["N", "4e", 0, 0, 0.3038], ["N", "8g", 0, 0.5, 0.0839]], "relaxed_in": "r²SCAN", "starting_structure": "a calculated one, made by putting other elements into a structure from the Materials Project or the Crystallography Open Database and relaxing it with the learned potential PET-OMat"}, "values": {"unscreened_plasma_energy_of_free_electrons_eV": 2.31, "least_unscreened_plasma_energy_over_polarisations_eV": 0.15, "polarisation_of_plasmon_and_onset": "across c", "lowest_plasmon_eV": 0.82, "interband_onset_eV": 0.91, "width_of_clear_window_above_plasmon_eV": 0.09, "reflectance_percent": {"450 nm": 28, "550 nm": 31, "633 nm": 32, "650 nm": 32}, "permittivity_at_633_nm": {"ε1": 11, "ε2": 5.3}, "dip_in_reflectance": {"wavelength_nm": 480, "reflectance_percent": 27}, "interband_ε2": {"0.5 eV": 3.8, "0.75 eV": 1.0, "1 eV": 3.7, "1.25 eV": 1.3, "1.5 eV": 1.0, "2 eV": 5.5, "3 eV": 5.9, "5 eV": 8.1}, "colour_CIELAB": {"L*": 62, "a*": 2, "b*": 3, "C*": 4}, "sunlight_absorbed_by_an_opaque_piece_percent": 71, "daylight_through_a_10_nm_film_percent": 54, "width_of_hyperbolic_range_eV": 0.16, "absorption_of_a_small_sphere_in_water_um2_per_um3": {"400 to 700 nm": 7.1, "700 to 1350 nm": 2.9}, "mean_interband_ε2_from_800_to_2500_nm": 1.9}, "ground_state": {"method": "r²SCAN", "program": "dft", "energy_above_hull_meV_per_atom": 0, "magnetic_order": "none"}, "notes_on_the_results": {"notes": ["The free electrons' plasma energy is 2.31 eV (2.8 across c and 0.1 along c). The plasmon is given for light polarised across c, where the crystal conducts best. With the transitions between bands, the lowest plasmon lies at 0.82 eV, where that polarisation's ε₁ rises through zero and ε₂, with the free electrons' part, is 1.8. By axis, the lowest plasmons are: 0.82 eV across c and none under 8 eV along c.", "Up to 8 eV, the mean ε₂ of the transitions between bands has 5 peaks, of which the lowest in energy and the most prominent are 4.0 at 1.0 eV, 6.0 at 2.2 eV, 10 at 3.5 eV and 9.1 at 4.3 eV. For light polarised across c, the ε₂ of the transitions between bands first reaches 1 at 0.91 eV. It stays under 1 from the plasmon up to 0.91 eV, which is a clear window of 0.09 eV, less than the transitions are smeared by.", "At 633 nm, depending on the polarisation, it reflects 33% across c and 29% along c, a contrast of 5 points by the unrounded values.", "Between 0.5 and 5 eV, a small sphere of it in water absorbs with its most prominent peak at 0.73 eV, where its cross-section for each volume is 24 μm² per μm³ and ε is −3.5 + 2.2i for the polarisation that absorbs most. By 5 eV that cross-section has risen further, to 37. The sphere's plasmon needs ε₁ near −3.5 and a small ε₂.", "From 0.60 eV to 0.76 eV the crystal is hyperbolic: ε₁ is negative for one polarisation and positive for another, and in both larger in size than ε₂. The loss matters least at 0.64 eV, where ε is −8.2 + 3.1i across c and 6.1 + 1.7i along c. Its lower end is set by the positive ε₁, and just beyond it ε is 3.9 + 4.1i along c. Its upper end is set by the negative ε₁, and just beyond it ε is −1.8 + 1.9i across c."]}, "run_times": {"this_property": ["r²SCAN single point with independent-particle optics (11 atoms, 512 k-points, 140 bands, k·p interpolation between the k-points): 95 s on 4 vCPUs (AMD EPYC)."]}}